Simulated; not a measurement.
{"formula": "CdZn3Se4", "space_group": "Amm2", "property": "self-trapping of a carrier as a small polaron", "of": {"carrier": "hole"}, "method": {"name": "r²SCAN+rVV10 supercell at one k-point, searched from several distortions in PBEsol, with the carrier's self-interaction avoided by taking its energy from an orbital of the distorted, neutral cell and its forces from a run with a twentieth of it", "program": "VASP 6.6.1, with our DFT code for the permittivities", "known_error": "In 34 cases in oxides and halides, of which only three were free holes, it agreed with measurement on whether a carrier traps itself."}, "notes": ["A starting distortion around a single atom was calculated for Se, and for no other element.", "Only a few of the crystal's bonds and sites were distorted, so a trap elsewhere isn't ruled out.", "The remaining notes are on the crystal's structure and ground state.", "The gap in r²SCAN+rVV10 is typically 20 to 30% too narrow, by our tests."], "caution": "The crystal's structure or ground state is in some doubt; see the notes after the results.", "values": {"trapping_energy_eV": 0.0}, "structure": {"cell": {"a": 4.057, "b": 8.147, "c": 11.548}, "sites": [["Cd", "2a", 0, 0, 0], ["Zn", "2a", 0, 0, 0.4969], ["Zn", "4e", 0.5, 0.2486, 0.2477], ["Se", "2b", 0.5, 0, 0.3722], ["Se", "2b", 0.5, 0, 0.8606], ["Se", "4d", 0, 0.2381, 0.6284]], "relaxed_in": "r²SCAN+rVV10", "starting_structure": "a calculated one from the Materials Project"}, "ground_state": {"method": "r²SCAN+rVV10", "program": "our DFT code", "energy_above_hull_meV_per_atom": 19, "magnetic_order": "none"}, "notes_on_the_results": {"notes": ["The supercell has 48 atoms, and its images lie 10.8 Å apart. In that cell, at one mean-value k-point, away from Γ, VASP relaxed five starting distortions with PBEsol, in which none bound the hole, and then the likeliest of them with r²SCAN+rVV10. In r²SCAN+rVV10, at that k-point, the undistorted cell's highest filled orbital is 79% on Se, 12% on Zn and 9% on Cd, counting only what lies within spheres about the atoms.", "No self-trapped hole was found. From the likeliest starting structure it spread too far to count as localised in both functionals, even when the forces that it exerts on the atoms were artificially increased. So the trapping energy is given as 0. A large polaron, wider than the cell, isn't ruled out.", "The remaining notes are on the crystal's structure and ground state.", "Another structure of this formula, one from the Materials Project in space group P-43m, lies 6 meV per atom below the crystal."]}, "run_times": {"this_property": ["Our DFT code, r²SCAN single point, 2 runs (8 atoms): 9 s (54 k-points) and 20 s (224 k-points) on 4 vCPUs (AMD EPYC).", "Our DFT code, r²SCAN single point with band energies, 2 runs (8 atoms, 54 k-points): 8 s (bands at 4 k-points) and 14 s (bands at 76 k-points) on 4 vCPUs (AMD EPYC).", "Our DFT code, r²SCAN DFPT Γ-point phonons, permittivity and Born charges with their ground state (8 atoms, 80 k-points, 539-point k-mesh for the density and further k-points of its own for the field's response): 2.6 min on 16 vCPUs (Intel Xeon)."]}}